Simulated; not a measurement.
{"formula": "RbBa4Sb3O", "space_group": "I4/mcm", "property": "phonon spectrum", "method": {"name": "harmonic phonons by finite displacements in r²SCAN+rVV10", "program": "The DFT code for the forces and phonopy 4.13 for the interpolation, with our own scripts for the force constants and sums", "known_error": "In our tests of r²SCAN on insulators without moments, the highest optical frequency at Γ, without any longitudinal shift, was typically 1.3% from the measured one (91 crystals) and the entropy at 298 K 1.2% (62), with nine in ten within about 6 and 4%, but one soft polar mode was 30% too low."}, "notes": ["The force constants are from frozen waves at 4 distinct wavevectors, on a superlattice that is at least 17 Å across.", "The LO–TO splitting is from Born charges and ε∞ found by perturbation theory with r²SCAN.", "The optical frequencies at Γ are without the shift of the longitudinal modes.", "The sums over the modes are given whether or not the crystal survives to each temperature, and leave out anharmonicity and thermal expansion.", "An instability between the calculated wavevectors could be missed, as could a weak one to a uniform strain.", "The Debye temperature is that of a Debye spectrum with the same mean frequency, and can lie far from the usual one, which rests on the sound waves.", "The dispersion's lines are in the reciprocal axes of the conventional cell, and run from Γ up to the wave that doubles the primitive cell. A point with * is interpolated, which is least sure for the lowest branches, and can make a real mode imaginary. At ζ = 0 the longitudinal modes have their shift for that direction.", "Wavevectors q are in the reciprocal axes of the conventional cell.", "The values leave out spin–orbit coupling.", "The remaining notes are on the crystal's structure and ground state.", "Without spin–orbit coupling, a narrow gap in r²SCAN+rVV10 of a compound of Sb, Te, Hg or Tl can be too wide as well as too narrow."], "values": {"has_imaginary_modes": false, "highest_frequency_cm-1": 327, "optical_frequencies_at_gamma_cm-1": [42, 48, 48, 49, 49, 49, 54, 57, 59, 59, 59, 62, 65, 69, 71, 71, 74, 79, 79, 80, 81, 83, 83, 83, 83, 89, 93, 93, 96, 96, 99, 100, 100, 106, 106, 108, 110, 111, 118, 118, 120, 130, 135, 167, 167, 268, 268, 272, 272, 287, 296], "highest_longitudinal_frequency_at_gamma_cm-1": 325, "frequencies_at_zone_boundary_cm-1": {"q = (0, 0, 1)": [34, 34, 36, 39, 39, 42, 42, 48, 50, 55, 58, 61, 63, 63, 63, 64, 75, 76, 76, 78, 80, 81, 81, 81, 81, 82, 84, 84, 89, 90, 90, 92, 93, 93, 97, 97, 99, 102, 102, 102, 122, 122, 122, 124, 138, 141, 166, 168, 269, 269, 273, 273, 291, 327], "q = (1/2, 0, 1/2)": [34, 34, 35, 35, 42, 42, 52, 52, 56, 56, 60, 60, 64, 64, 64, 64, 70, 70, 72, 72, 74, 74, 81, 81, 83, 83, 84, 84, 90, 90, 91, 91, 95, 95, 101, 101, 105, 105, 113, 113, 114, 114, 122, 122, 133, 133, 167, 167, 272, 272, 281, 281, 300, 300], "q = (1/2, 1/2, 0)": [34, 40, 41, 42, 47, 49, 49, 50, 53, 54, 56, 59, 59, 62, 62, 64, 67, 68, 70, 74, 75, 78, 79, 80, 85, 86, 87, 89, 89, 90, 92, 94, 94, 95, 95, 102, 103, 110, 113, 113, 113, 114, 114, 122, 130, 134, 168, 169, 271, 271, 289, 290, 290, 309]}, "dispersion_cm-1": {"(ζ, 0, 0)": {"ζ = 0": [0, 0, 0, 42, 48, 48, 49, 49, 49, 54, 57, 59, 59, 62, 62, 65, 69, 71, 71, 74, 79, 79, 81, 81, 83, 83, 83, 87, 89, 93, 93, 95, 99, 100, 100, 106, 106, 108, 108, 110, 111, 118, 120, 124, 130, 135, 167, 167, 268, 272, 272, 287, 292, 296], "ζ = 1/2*": [29, 32, 35, 42, 44, 45, 47, 52, 53, 55, 58, 62, 63, 63, 66, 69, 70, 70, 72, 72, 74, 76, 77, 80, 82, 84, 85, 88, 88, 88, 91, 92, 95, 95, 99, 100, 104, 106, 111, 113, 117, 117, 119, 121, 131, 134, 167, 168, 271, 272, 280, 286, 288, 307], "ζ = 1": [34, 34, 36, 39, 39, 42, 42, 48, 50, 55, 58, 61, 63, 63, 63, 64, 75, 76, 76, 78, 80, 81, 81, 81, 81, 82, 84, 84, 89, 90, 90, 92, 93, 93, 97, 97, 99, 102, 102, 102, 122, 122, 122, 124, 138, 141, 166, 168, 269, 269, 273, 273, 291, 327]}, "(ζ, ζ, 0)": {"ζ = 0": [0, 0, 0, 42, 48, 48, 49, 49, 49, 54, 57, 59, 59, 62, 62, 65, 69, 71, 71, 74, 79, 79, 81, 81, 83, 83, 83, 87, 89, 93, 93, 95, 99, 100, 100, 106, 106, 108, 108, 110, 111, 118, 120, 124, 130, 135, 167, 167, 268, 272, 272, 287, 292, 296], "ζ = 1/4*": [25, 27, 38, 38, 44, 45, 50, 51, 53, 55, 56, 58, 59, 61, 63, 65, 69, 70, 71, 75, 76, 76, 79, 80, 82, 84, 86, 87, 92, 92, 94, 95, 96, 97, 99, 102, 102, 110, 110, 115, 116, 116, 117, 120, 131, 132, 167, 168, 269, 272, 281, 288, 291, 302], "ζ = 1/2": [34, 40, 41, 42, 47, 49, 49, 50, 53, 54, 56, 59, 59, 62, 62, 64, 67, 68, 70, 74, 75, 78, 79, 80, 85, 86, 87, 89, 89, 90, 92, 94, 94, 95, 95, 102, 103, 110, 113, 113, 113, 114, 114, 122, 130, 134, 168, 169, 271, 271, 289, 290, 290, 309]}, "(0, 0, ζ)": {"ζ = 0": [0, 0, 0, 42, 48, 48, 49, 49, 53, 54, 57, 59, 59, 59, 62, 65, 69, 71, 71, 77, 79, 79, 81, 82, 83, 83, 83, 83, 89, 93, 93, 95, 95, 99, 100, 100, 106, 106, 110, 111, 118, 118, 120, 127, 130, 135, 167, 167, 268, 268, 272, 272, 296, 325], "ζ = 1/2*": [19, 19, 31, 39, 44, 44, 49, 49, 51, 54, 56, 59, 59, 61, 63, 71, 71, 74, 74, 74, 80, 80, 80, 81, 83, 83, 83, 83, 89, 91, 91, 96, 96, 97, 97, 99, 101, 104, 104, 106, 120, 120, 122, 123, 136, 138, 166, 168, 268, 268, 273, 273, 293, 326], "ζ = 1": [34, 34, 36, 39, 39, 42, 42, 48, 50, 55, 58, 61, 63, 63, 63, 64, 75, 76, 76, 78, 80, 81, 81, 81, 81, 82, 84, 84, 89, 90, 90, 92, 93, 93, 97, 97, 99, 102, 102, 102, 122, 122, 122, 124, 138, 141, 166, 168, 269, 269, 273, 273, 291, 327]}}, "density_of_states": {"bin_width_cm-1": 20, "percent_of_modes": [0, 6, 16, 21, 23, 13, 7, 0, 4, 0, 0, 0, 0, 5, 4, 2, 0]}, "mean_frequency_cm-1": 106, "mean_frequency_by_element_cm-1": {"Rb": 77, "Ba": 83, "Sb": 89, "O": 275}, "debye_temperature_of_the_mean_frequency_K": 203, "widest_gap_cm-1": 99, "branch_groups": [{"branches": 46, "range_cm-1": [0, 141], "kinetic_energy_percent": {"Ba": 52, "Sb": 35, "Rb": 13}}, {"branches": 2, "range_cm-1": [166, 169], "kinetic_energy_percent": {"Sb": 97}}, {"branches": 6, "range_cm-1": [268, 327], "kinetic_energy_percent": {"O": 96}}], "zero_point_energy_meV_per_atom": 19.7, "vibrational_free_energy_meV_per_atom": {"50 K": 18, "100 K": 10, "200 K": -21, "298 K": -64, "600 K": -239, "1000 K": -531}, "vibrational_entropy_J_per_K_mol_atoms": {"50 K": 9.4, "100 K": 21.5, "200 K": 36.8, "298 K": 46.4, "600 K": 63.5, "1000 K": 76.2}, "isochoric_heat_capacity_J_per_K_mol_atoms": {"50 K": 14.1, "100 K": 20.3, "200 K": 23.4, "298 K": 24.2, "600 K": 24.8, "1000 K": 24.9}, "isochoric_specific_heat_at_298_K_J_per_g_K": 0.214, "mean_on_site_force_constant_N_per_m": {"Rb": 35, "Ba": 66, "Sb": 66, "O": 73}, "rms_displacement_along_one_axis_at_298_K_Å": {"Rb": 0.159, "Ba": 0.117, "Sb": 0.115, "O": 0.122}, "rms_displacement_along_one_axis_at_0_K_Å": {"Rb": 0.055, "Ba": 0.042, "Sb": 0.043, "O": 0.067}, "rms_displacement_by_axis_at_298_K_Å": {"Rb": {"c": 0.212, "perpendicular to c": 0.124}, "Ba": {"c": 0.112, "perpendicular to c": 0.119}, "Sb": {"c": 0.119, "perpendicular to c": 0.113}, "O": {"c": 0.11, "perpendicular to c": 0.127}}}, "structure": {"cell": {"a": 8.954, "c": 16.461}, "sites": [["Rb", "4c", 0, 0, 0], ["Ba", "16l", 0.1577, 0.6577, 0.1549], ["Sb", "4a", 0, 0, 0.25], ["Sb", "8h", 0.3863, 0.8863, 0], ["O", "4b", 0, 0.5, 0.25]], "relaxed_in": "r²SCAN+rVV10", "starting_structure": "a calculated one from the Materials Project"}, "ground_state": {"method": "r²SCAN+rVV10", "program": "dft", "energy_above_hull_meV_per_atom": 0, "magnetic_order": "none"}, "notes_on_the_results": {"notes": ["The zone's boundary is listed only where a wave doubles the cell. The softest mode there has 76% of its kinetic energy on Ba and 21% on Sb, and moves the atoms mostly perpendicular to c."]}, "run_times": {"this_property": ["r²SCAN+rVV10 single point (18 atoms, 4×4×4 k-mesh): 31 s on 4 vCPUs (AMD EPYC).", "r²SCAN+rVV10 single point, 41 runs: from 15 s (18 atoms, 4×4×4 k-mesh) to 67 s (36 atoms, 32 k-points) on 16 vCPUs (AMD EPYC), summing to 31 min.", "r²SCAN DFPT permittivity and Born charges with their ground state (18 atoms, 32 k-points, further k-points of its own for the field's response): 28 s on 16 vCPUs (AMD EPYC).", "phonopy, phonon spectrum and thermal properties from given force constants (18 atoms): 3 s on 4 vCPUs (AMD EPYC).", "phonopy, phonon density of states from given force constants (18 atoms): 2 s on 4 vCPUs (AMD EPYC).", "phonopy, phonon dispersion from given force constants (18 atoms): 2 s on 4 vCPUs (AMD EPYC).", "Together these used 8.5 vCPU-hours."]}}